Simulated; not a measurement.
{"what": "Modifying a surface, as before an etch: added H, on bare Ag(100)", "coverage": "12 H atoms in the cell, which is 9.0 per nm², or 3/4 for each (1×1) cell of the unreconstructed face", "series": "The coverage changes, through 1, 4, 8, 12, 16, 24 and 32 in the cell.", "method": "Plane-wave PAW DFT in our DFT code, with a smooth cutoff centred on 570 eV, a Γ-centred 3×3 mesh, a dipole correction, and Gaussian smearing of 0.2 eV, extrapolated to zero. Slabs and gases were relaxed in r²SCAN+rVV10. RPBE and rev-vdW-DF2 are single points on the r²SCAN+rVV10 structures and lattice, and of those only rev-vdW-DF2 has dispersion. The cell keeps the untreated lattice, so a modified layer can be strained. Energies have no zero-point, thermal or spin–orbit terms, and none is a barrier. Each slab's energy had a search for lower electronic states, spin-polarised ones included. Each gas is the lowest of a few shapes, in each functional's own lowest spin, which needn't be the measured ground state.", "starting_surface": "Ag₈₀, over 132.9 Å². The slab was cut from the bulk crystal, with 5 atomic layers. The lowest 2 are held at the bulk's places.", "search": "Basin hopping with short anneals, on the learned potentials PET-MAD-XS and PET-MAD-S (1.6), which have no spin, tried 19,339 structures, with the added atoms on the surface, in its bonds and beneath it. The lowest structures at a lower coverage (repeated at other sites) and with other added elements were also tried here, first on a learned potential. The surface's own atoms could move, but none was added or lost. A structure didn't count if a molecule had come off (but for a hydride that hydrogen bonds hold), if two like added atoms had bonded, if one lay among the held atoms, or if it stood over 6 Å above the starting top. DFT calculated 17 of them and relaxed 7, with PET-MAD-S choosing the optimiser's steps. DFT ranked them without spin, apart from the few that had a search for lower states. The lowest in this cell needn't be the real surface's form, nor one that it can reach.", "known_errors": "This kind's check against measurements passed for structures, and missed for energies and levels. In r²SCAN+rVV10, 25 bond lengths of adatoms on metals, Si and Ge were off by a mean 1.3% (0.03 Å), and the commonest site was right in all 30 layers, though for I on Ni(100) the lowest structure was a rebuilt one, and not the measured overlayer. It overbound H, O, Cl and I on metals by a mean 12% of the bond to the free atom (0.41 eV in 14 cases, against a mark of 8%), and by 28% in the four with a halogen. On those 14, rev-vdW-DF2 erred by 12% and RPBE by 5%. They take the lowest calculated coverage, which can be below the measured one. In r²SCAN+rVV10, eight changes of a work function, ionisation energy or electron affinity were off by a mean 38% (0.51 eV, against a mark of 25%), and 11 of 12 measured signs were right. The largest error was 87% (2.6 eV), for O on diamond, where the search found a rebuilt layer that the real surface needn't have. Against nine measured enthalpies of reactions among main-group gases, the bare electronic energies were off by a mean 2% (0.16 eV) in r²SCAN+rVV10, 8% in RPBE, 5% in rev-vdW-DF2 and 2% in HSE06. Against four of tungsten's fluorides, which also lack spin–orbit coupling, r²SCAN+rVV10 overbound by a mean 7% (0.9 eV). Removal energies haven't been checked against measurements, and aren't etch rates. They can jump by several eV between coverages, with how well the hole heals. Of about 1,600 whose remaining atoms another calculation also reached, a fifth were over 10% lower with the rest in its lowest known form. RPBE's removal energies can be far below the others'. In one test each on Si, TiN and HfO₂, relaxing the slabs in RPBE at its own volume raised them by 1, 5 and 19% (up to 0.65 eV), which closed under a fifth of that difference. A second search, twice as hard and from another seed, ended over 0.05 eV a cell above or below the first in 3 of 78 plain overlayers, and in 33 of 76 rebuilt layers. Those 33 differed by a median 3% of the mean reaction energy (0.04 eV), and four by over 10%. On the same structures and one k-point, VASP differed from our DFT code by a mean 0.7% in both 173 reaction energies (0.01 eV) and 100 removal energies (0.03 eV).", "lowest_structure_in_r²SCAN+rVV10": "The added atoms lie on the surface, and break none of its back bonds.", "reaction_energies_eV (negative is downhill)": [{"reaction": "1/2 H₂(g) → H(surface)", "mean_from_the_starting_surface": {"r²SCAN+rVV10": 0.18, "RPBE": 0.36, "rev-vdW-DF2": 0.26}, "methods_on_its_sign": "they agree", "mean_from_8_to_12_in_the_cell": {"r²SCAN+rVV10": 0.21, "RPBE": 0.36, "rev-vdW-DF2": 0.28}}, {"reaction": "H(g) → H(surface)", "mean_from_the_starting_surface": {"r²SCAN+rVV10": -2.15, "RPBE": -1.93, "rev-vdW-DF2": -2.17}, "methods_on_its_sign": "they agree"}], "taking_off_an_atom": {"about": "The energy to take one atom of the surface into the gas, alone or with ligands from within 5 Å. PET-MAD-S ranked up to 12 unlike atoms that have enough within that reach, mostly with only their own and the nearest others, and DFT relaxed what the easiest of those left behind. That had no further search, so each value is an upper bound on its reaction's energy in this cell. A lone atom was taken from a modified site. Bonds and moves are net changes, since a like atom can drop into the hole. Only these products were tried.", "from_this_surface": [{"leaves_as": "Ag(g)", "its_unpaired_electrons_in_r²SCAN+rVV10": 1, "energy_eV": {"r²SCAN+rVV10": 3.22, "RPBE": 2.21, "rev-vdW-DF2": 2.82}, "methods_on_the_sign": "they agree", "bonds_cut": {"Ag–Ag": 7, "Ag–H": 1}, "net_bonds_gained_by_the_rest": {"Ag–Ag": 7, "Ag–H": 1}, "atoms_tried": 12, "largest_move_of_the_rest_Å": 2.26}, {"leaves_as": "AgH(g)", "its_unpaired_electrons_in_r²SCAN+rVV10": 0, "energy_eV": {"r²SCAN+rVV10": 2.97, "RPBE": 1.76, "rev-vdW-DF2": 2.47}, "methods_on_the_sign": "they agree", "bonds_cut": {"Ag–Ag": 6, "Ag–H": 6}, "net_bonds_gained_by_the_rest": {"Ag–Ag": 6, "Ag–H": 2}, "its_ligands": "It had 1 of its 1 ligand, but by the net change it left 1 of those behind, and took 1 from other atoms.", "atoms_tried": 12, "largest_move_of_the_rest_Å": 2.18}], "from_the_starting_surface": [{"leaves_as": "Ag(g)", "its_unpaired_electrons_in_r²SCAN+rVV10": 1, "energy_eV": {"r²SCAN+rVV10": 3.69, "RPBE": 2.36, "rev-vdW-DF2": 3.23}, "methods_on_the_sign": "they agree", "bonds_cut": {"Ag–Ag": 8}, "atoms_tried": 1, "largest_move_of_the_rest_Å": 0.04}]}, "the_modified_layer": {"about": "All in r²SCAN+rVV10, as means over each group. For the surface's own atoms, two numbers are the values before and after the modification. Bonds are judged by distance. A back bond joins two of the starting surface's atoms, other than H and terminal groups, and counts as broken once it's 25% longer or another atom has gone into it. ICOHP (more negative for a stronger covalent bond, and not a bond energy) and the bond order ICOBI come from our DFT code's own, still provisional projection, and compare only between bonds of the same elements. Bader's charges are left out where their basins are in doubt. Löwdin's depend on the projection, and show only trends.", "added_atoms": [{"atoms": "8 H, bonded to 3 Ag", "height_over_those_Å": 0.77, "Bader_charge_e": -0.25, "Löwdin_charge_e": -0.38, "H–Ag": {"length_Å": 1.914, "range_Å": [1.86, 1.98], "ICOHP_eV": -1.25, "ICOBI": 0.18}}, {"atoms": "4 H, bonded to 3 Ag", "height_over_those_Å": 0.27, "Bader_charge_e": -0.24, "Löwdin_charge_e": -0.39, "H–Ag": {"length_Å": 1.972, "range_Å": [1.84, 2.13], "ICOHP_eV": -1.14, "ICOBI": 0.17}}], "lowest_and_highest_added_atom_over_the_starting_top_Å": [0.33, 1.05], "mean_distance_to_the_nearest_like_added_atom_Å": {"H": 3.02}, "the_surface's_atoms": [{"atoms": "1 Ag, bonded to 1 H of the added atoms", "rise_Å": 0.11, "Bader_charge_e": [-0.02, 0.07], "change_of_Löwdin_charge_e": 0.15, "back_bonds_an_atom": {"before": 8.0, "kept": 8.0}, "kept_back_bonds": {"to": "Ag", "length_Å": [2.87, 2.935], "ICOHP_eV": [-0.65, -0.6], "ICOBI": [0.105, 0.094]}}, {"atoms": "10 Ag, bonded to 2 H of the added atoms", "rise_Å": 0.2, "Bader_charge_e": [-0.02, 0.17], "change_of_Löwdin_charge_e": 0.32, "back_bonds_an_atom": {"before": 8.0, "kept": 8.0}, "kept_back_bonds": {"to": "Ag", "length_Å": [2.87, 2.989], "ICOHP_eV": [-0.65, -0.48], "ICOBI": [0.105, 0.076]}}, {"atoms": "5 Ag, bonded to 3 H of the added atoms", "rise_Å": 0.26, "Bader_charge_e": [-0.02, 0.23], "change_of_Löwdin_charge_e": 0.4, "back_bonds_an_atom": {"before": 8.0, "kept": 8.0}, "kept_back_bonds": {"to": "Ag", "length_Å": [2.87, 3.033], "ICOHP_eV": [-0.65, -0.39], "ICOBI": [0.105, 0.062]}}], "broken_back_bonds_in_the_cell": 0}, "levels_eV": {"work_function_before_and_after": {"r²SCAN+rVV10": [4.28, 4.58], "RPBE": [4.05, 4.36], "rev-vdW-DF2": [4.53, 4.78]}, "its_change": {"r²SCAN+rVV10": 0.31, "RPBE": 0.31, "rev-vdW-DF2": 0.25}}, "other_structures": {"others_that_r²SCAN+rVV10_relaxed_to_within_0.01_to_0.2_eV_a_cell": 1, "some_with_other_sites_or_bonds (which needn't be the next lowest)": [{"r²SCAN+rVV10_energy_above_this_one_eV_a_cell": 0.0, "added_atoms": "12 H bonded to 3 Ag. Broken bonds of the surface's own: 8. New ones: 2."}, {"r²SCAN+rVV10_energy_above_this_one_eV_a_cell": 0.15, "added_atoms": "9 H bonded to 3 Ag; 3 H bonded to 2 Ag. Broken bonds of the surface's own: 8. New ones: 6."}]}, "structure": {"about": "Relaxed in r²SCAN+rVV10, in Cartesian Å, and without its 48 deepest atoms.", "cell": [[11.53, 0.0, 0.0], [0.0, 11.53, 0.0], [0.0, 0.0, 28.0]], "added": ["H 10.91 9.30 11.17", "H 0.44 2.16 11.17", "H 9.12 0.55 11.15", "H 2.26 10.94 11.12", "H 9.08 6.47 11.10", "H 3.27 6.31 11.07", "H 6.24 2.33 11.06", "H 5.14 9.13 11.06", "H 0.30 5.42 10.82", "H 3.17 3.07 10.66", "H 6.03 5.56 10.58", "H 8.93 3.33 10.46"], "others": ["Ag 1.21 3.84 10.45", "Ag 9.97 4.86 10.40", "Ag 10.30 7.68 10.39", "Ag 9.64 10.45 10.38", "Ag 4.10 4.67 10.37", "Ag 7.41 1.06 10.36", "Ag 10.30 1.84 10.36", "Ag 1.69 1.05 10.35", "Ag 7.03 3.98 10.35", "Ag 3.95 10.41 10.34", "Ag 1.08 9.70 10.34", "Ag 4.49 7.51 10.32", "Ag 4.58 1.76 10.25", "Ag 1.60 6.80 10.25", "Ag 6.81 9.77 10.24", "Ag 7.42 6.92 10.24", "Ag 5.72 0.00 8.22", "Ag 8.59 8.68 8.22", "Ag 2.81 8.63 8.21", "Ag 2.91 2.90 8.18", "Ag 11.49 0.00 8.18", "Ag 5.79 5.74 8.17", "Ag 8.69 2.92 8.17", "Ag 0.02 5.76 8.13", "Ag 8.60 0.01 8.08", "Ag 2.87 0.02 8.07", "Ag 11.51 8.62 8.06", "Ag 0.03 2.87 8.06", "Ag 5.72 8.59 8.04", "Ag 2.92 5.76 8.02", "Ag 8.69 5.79 8.02", "Ag 5.81 2.89 8.02"]}, "second_search": {"method": "A random sample of series was searched again, twice as hard and from another seed, with the same DFT. The rest of this record is the first search's.", "lowest_structure_in_r²SCAN+rVV10": "Back bonds broken in the cell: 8. Added atoms that lie beneath a neighbour: 0. Atoms other than H, N, O, S and halogens that lie over 1.2 Å from the starting places that they best match: 4 Ag (up to 1.5 Å). New bonds among the surface's own atoms: 8 Ag–Ag. A structure with no broken back bond, and no added atom beneath a neighbour, is within 0.01 eV for each added atom, which is too near to rank.", "mean_energy_of 1/2 H₂(g) → H(surface), eV": {"r²SCAN+rVV10": 0.18, "RPBE": 0.37, "rev-vdW-DF2": 0.26}, "change_of_the_work_function_eV": {"r²SCAN+rVV10": 0.32, "RPBE": 0.33, "rev-vdW-DF2": 0.27}}, "run_times": ["r²SCAN+rVV10 relaxation of the starting surface in our DFT code, with other functionals' single points (80 atoms): 1,541 s on 16 vCPUs (AMD EPYC).", "r²SCAN+rVV10 relaxations of a gas in our DFT code, with other functionals' single points, 4 runs (1 to 2 atoms): 29 to 164 s each on 8 vCPUs (AMD EPYC).", "relaxations with the treatment undone, on the learned potential PET-MAD-S (1.6): 21 s on 32 vCPUs (AMD EPYC 9755).", "r²SCAN+rVV10 relaxations of the surfaces that products leave behind, in our DFT code, with other functionals' single points, 2 runs (79 to 91 atoms): 731 to 6,054 s each on 32 vCPUs (AMD EPYC, Intel Xeon 6975P-C).", "basin hopping on the learned potentials PET-MAD-XS and PET-MAD-S (1.6), 4 runs (92 atoms): 1,753 to 3,525 s each on 16 vCPUs (AMD EPYC, Intel Xeon).", "r²SCAN+rVV10 relaxations of a coverage's candidates in our DFT code, with other functionals' single points, 3 runs (92 atoms): 2,606 to 6,407 s each on 32 vCPUs (Intel Xeon 6975P-C).", "relaxations with a learned potential, and not DFT (92 atoms): 1 s on one shared H100."]}